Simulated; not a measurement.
{"formula": "Sc2S2IBr", "space_group": "Pmm2", "property": "effective masses", "method": {"name": "r²SCAN+rVV10 without spin–orbit coupling or phonons, as the bare bands' conductivity masses, averaged over each edge's carriers at 300 K", "program": "The DFT code and BoltzTraP2 26.3.1", "known_error": "In our tests against HSE06 with spin–orbit coupling, r²SCAN's mean masses were 8% off for the electrons of 12 semiconductors and 13% off for the holes of nine, which were mostly too light."}, "notes": ["The layers lie in the ab plane.", "A carrier's mass is the harmonic mean over directions.", "The distance to the next band is the least at one k-point, among the states within 0.1 eV of the edge.", "Spin–orbit coupling on its heavy atoms can change the masses markedly.", "Coordinates of k are in the reciprocal axes of the conventional cell.", "The remaining notes are on the crystal's structure and ground state.", "The gap in r²SCAN+rVV10 is typically 20 to 30% too narrow, by our tests.", "With spin–orbit coupling a gap in r²SCAN+rVV10 is usually too narrow, so it needn't be nearer the real one than the gap without."], "structure": {"cell": {"a": 3.828, "b": 5.082, "c": 8.449}, "sites": [["Sc", "1a", 0, 0, 0], ["Sc", "1d", 0.5, 0.5, 0.2396], ["S", "1b", 0, 0.5, 0.0358], ["S", "1c", 0.5, 0, 0.2048], ["I", "1b", 0, 0.5, 0.4912], ["Br", "1c", 0.5, 0, 0.7801]], "relaxed_in": "r²SCAN+rVV10", "starting_structure": "a calculated one from the Open Quantum Materials Database"}, "values": {"electron_mass_mₑ": 2.2, "electron_masses_by_direction_mₑ": {"along b": 1.2, "along a": 2.7, "along c": 5.4}, "electron_mass_within_layers_mₑ": 1.7, "electron_density_of_states_mass_mₑ": 4.4, "effective_density_of_conduction_states_at_300_K_per_cm3": 2.3e+20, "conduction_bottom_at": "near k = (0.5, 0.08, 0.02)", "distance_to_the_next_conduction_band_eV": 0.0, "hole_mass_mₑ": 0.55, "hole_masses_by_direction_mₑ": {"along a": 0.23, "along b": 1.2, "along c": 3.3}, "hole_mass_within_layers_mₑ": 0.39, "hole_density_of_states_mass_mₑ": 0.86, "effective_density_of_valence_states_at_300_K_per_cm3": 2e+19, "valence_top_at": "Γ", "distance_to_the_next_valence_band_eV": 0.28}, "ground_state": {"method": "r²SCAN+rVV10", "program": "dft", "energy_above_hull_meV_per_atom": 3, "magnetic_order": "none"}, "run_times": {"this_property": ["r²SCAN+rVV10 single point with band energies, 2 runs (6 atoms, 60 k-points): 7 s (bands at 1 k-point) and 8 s (bands at 72 k-points) on 4 vCPUs (AMD EPYC).", "r²SCAN+rVV10 single point with band energies, 5 runs (6 atoms, 60 k-points): from 7 s (bands at 250 k-points) to 10 s (bands at 255 k-points) on 16 vCPUs (AMD EPYC), summing to 44 s.", "BoltzTraP2, band interpolation and Boltzmann transport (6 atoms, 5 bands, 822 irreducible k-points): 33 s on 4 vCPUs (Intel Xeon).", "Together these used 15 vCPU-minutes."]}}